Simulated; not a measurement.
{"formula": "LaNiGe2", "space_group": "Cmcm", "property": "optical response and colour of a metal", "method": {"name": "r²SCAN", "program": "dft", "known_error": "In our tests on 21 metals, its reflectance near 633 nm missed the measured one by 4 percentage points in the median, but by 19 to 28 in copper, TiN and AuAl₂, and in an earlier test by 38 in VN."}, "notes": ["The spectrum is that of independent particles, without local fields or spin–orbit coupling. The free electrons' damping isn't calculated, but taken as 0.1 eV. The transitions between bands are smeared by 0.1 eV, and their lifetimes, which would smooth peaks and dips, are left out.", "A reflectance is a flat surface's at normal incidence, and the colour is that of its mirror reflection in daylight. They and ε are means over polarisations. The film is free-standing and has that mean ε, and the sunlight is AM1.5G. The sphere is far smaller than the wavelength, and a value for a range is a mean over photon energy. The dip is the lowest clear local minimum from 390 to 750 nm, and its place is only rough.", "r²SCAN misplaces the f levels of La, so the transitions from or to them are unreliable.", "The lowest plasmon is taken as the first energy at which ε₁ rises through zero with an ε₂ under 2, or under 5 if that zero is sharp. The strongest peak of energy loss can lie far higher. Over 8 eV ε₁ often grazes zero, so the plasmon can be many eV wide, and another zero could have counted. Its energy hasn't been tested against measurement."], "values": {"unscreened_plasma_energy_of_free_electrons_eV": 4.26, "least_unscreened_plasma_energy_over_polarisations_eV": 3.3, "polarisation_of_plasmon_and_onset": "along c", "lowest_plasmon_eV": 15.01, "interband_onset_eV": null, "reflectance_percent": {"450 nm": 42, "550 nm": 47, "633 nm": 47, "650 nm": 47}, "permittivity_at_633_nm": {"ε1": 2.7, "ε2": 16}, "dip_in_reflectance": {"wavelength_nm": 440, "reflectance_percent": 42}, "interband_ε2": {"0.5 eV": 34, "0.75 eV": 27, "1 eV": 21, "1.25 eV": 20, "1.5 eV": 19, "2 eV": 16, "3 eV": 13, "5 eV": 9.8}, "colour_CIELAB": {"L*": 74, "a*": -1, "b*": 4, "C*": 4}, "sunlight_absorbed_by_an_opaque_piece_percent": 47, "daylight_through_a_10_nm_film_percent": 29, "width_of_hyperbolic_range_eV": 0.0, "absorption_of_a_small_sphere_in_water_um2_per_um3": {"400 to 700 nm": 16, "700 to 1350 nm": 7.0}, "mean_interband_ε2_from_800_to_2500_nm": 23}, "structure": {"cell": {"a": 4.329, "b": 16.856, "c": 4.238}, "sites": [["La", "4c", 0, 0.1089, 0.25], ["Ni", "4c", 0, 0.3168, 0.25], ["Ge", "4c", 0, 0.4566, 0.25], ["Ge", "4c", 0, 0.75, 0.25]], "relaxed_in": "r²SCAN", "starting_structure": "a calculated one from the Materials Project"}, "ground_state": {"method": "r²SCAN", "program": "dft", "energy_above_hull_meV_per_atom": 0, "magnetic_order": "none"}, "notes_on_the_results": {"notes": ["The free electrons' plasma energy is 4.26 eV (4.6 along a, 3.3 along b and 4.7 along c). The plasmon is given for light polarised along c, where the crystal conducts best. That polarisation's ε₁ first rises through zero at 1.77 eV, but with an ε₂ of 16 that is too damped to count as a plasmon. The lowest zero that is sharp, or has little loss, is the plasmon at 15.01 eV.", "For light polarised along c, the ε₂ of the transitions between bands is already over 1 at 0.3 eV, the lowest energy that is looked at, so no onset is given. A clear window, in which it stays under 1 just above the plasmon, is looked for only where the plasmon lies under 5 eV.", "At 633 nm, depending on the polarisation, it reflects 42% along a, 50% along b and 49% along c, a contrast of 8 points.", "The absorption of a small sphere of it in water has no strong, clear peak between 0.5 and 5 eV, but rises to 51 μm² per μm³ by 5 eV. The sphere's plasmon needs ε₁ near −3.5 and a small ε₂.", "From 0.97 eV to 1.77 eV, ε₁ is negative for one polarisation and positive for another, and that is the widest of several such stretches. But to count as hyperbolic it has to be larger in size than ε₂ in both, and no such range is 0.05 eV wide. Within that stretch it comes nearest at 1.19 eV, where ε is −6.8 + 18i along a, 7.4 + 20i along b and −3.4 + 24i along c."]}, "run_times": {"this_property": ["r²SCAN single point with independent-particle optics (8 atoms, 384 k-points, 80 empty bands): 28 min on 4 vCPUs (AMD EPYC)."]}}